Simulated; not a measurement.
{"formula": "InP", "space_group": "F-43m", "property": "a dopant's or impurity's charge states, levels and formation energy", "of": {"defect": "Sn on P's site"}, "series": ["Guests on P's site in InP (F-43m)", "Sn on P's site in different crystals"], "results": {"r²SCAN+rVV10": {"method": {"name": "r²SCAN+rVV10 supercell at one k-point, searched from several starting structures in PBEsol, corrected for its size, and set against HSE06's band edges, with the energies of the states that are stable or nearly so from a larger supercell of 128 atoms at four k-points", "program": "VASP 6.6.1 for the supercells and the alignment of the band edges, and our DFT code for the host's permittivities, gap in HSE06 and competing phases, with our own scripts for the search, the relaxations and the size correction", "known_error": "As it's run here, 23 levels of single acceptors were 0.20 eV from measured ones on average, or 48% of their mean depth, and mostly too deep. It gave no value for 1 more, which may be the harder ones. The tests of the method as it's run here weren't blind: the calculation, and our rules for which values count, were refined after results on those cases had been seen, though nothing was fitted to them. With earlier builds and no larger supercell, a blind test missed our pass mark on 15 acceptors, whose depths were 0.20 eV from measured ones on average (75% of the mean depth), and mostly too large. Localised holes have come out as much as 0.8 eV too deep, which for Zn in Ga₂O₃ was 108% of the measured depth. Formation energies were checked only for 8 interstitial 3d metals in Si, and were 0.43 eV (16%) from measured ones on average, and mostly too low.", "formation_energies": "They are VASP's, all shifted by under 0.01 eV, which is our DFT code's difference from it on single points at a charge of −1, each with its own elements. That is because VASP's PAW files here are lighter."}, "values": {"host_band_gap_in_HSE06_eV": 1.42, "stable_charges": [1, 0, -1], "transition_levels": [{"charges": "+1/0", "above_valence_band_eV": null, "below_conduction_band_eV": null}, {"charges": "0/-1", "rests_on": "the carrier's orbital in the distorted cell without it, which avoids self-interaction", "above_valence_band_eV": 0.67, "below_conduction_band_eV": 0.74, "kind": "hole localised at the defect"}], "formation_energy_with_fermi_level_at_valence_band_top_eV": {"+1": 1.18, "0": 1.4, "-1": 2.07}, "formation_energy_with_fermi_level_in_mid_gap_eV": 1.36, "growth_for_these_energies": {"favours_the_defect": "most", "chemical_potentials_from_elements_at_0_K_eV": {"Sn": 0.0, "P": -0.71}, "in_equilibrium_with": ["elemental In", "elemental Sn"]}, "unpaired_electrons": {"+1": null, "0": 1, "-1": 0}}, "bader_charges": {"method": "Bader's partition of r²SCAN+rVV10's density in our DFT code, on VASP's structures and spins, in units of e. They are usually much smaller than formal charges.", "by_the_cell's_charge": {"+1": {"guest": -0.17, "atom_that_it_replaces": -0.97, "nearest_neighbours": [{"element": "In", "count": 4, "mean_charge": 0.76, "in_the_perfect_crystal": 0.97}]}, "−1": {"guest": -0.35, "atom_that_it_replaces": -0.97, "nearest_neighbours": [{"element": "In", "count": 4, "mean_charge": 0.72, "in_the_perfect_crystal": 0.97}]}}}, "second_code": {"method": "Our DFT code repeated the stable states in r²SCAN+rVV10 as single points on VASP's structures and spins, with its own PAW files and its own energies of the elements. It then searched each for a lower electronic state, with the spin free and the atoms held. The structures, the band edges, any change in a larger supercell and any hydrogen-like estimate are taken from the first calculation, so those aren't checked. For a localised carrier only the closed shell at its structure was repeated, since its energy is taken from that.", "levels_above_valence_band": {"(0/−1)": {"VASP_eV": 0.67, "dft_eV": 0.66, "difference_as_percent_of_the_gap": -1.0}}, "formation_energy_from_the_elements_in_mid_gap": {"VASP_eV": 2.07, "dft_eV": 2.07, "difference_as_percent": -0.2}, "search_by_charge": {"+1": "It found no state more than 0.05 eV lower.", "−1": "It found no state more than 0.05 eV lower."}}}, "HSE06": {"method": {"name": "HSE06 supercell at one k-point, with the atoms relaxed from where r²SCAN+rVV10 left them after a search in PBEsol, and corrected for its size, with r²SCAN+rVV10's changes of energy in a larger supercell of 128 atoms at four k-points", "program": "Our DFT code, after the semilocal runs in VASP 6.6.1, with our own scripts for the search, the relaxations and the size correction", "known_error": "As it's run here, 22 levels of single acceptors were 0.12 eV from measured ones on average, or 29% of their mean depth. It gave no value for 2 more, which may be the harder ones. The tests of the method as it's run here weren't blind: the calculation, and our rules for which values count, were refined after results on those cases had been seen, though nothing was fitted to them. It usually binds a localised hole less deeply than the study in r²SCAN does."}, "values": {"host_band_gap_eV": 1.42, "stable_charges": [1, 0, -1], "transition_levels": [{"charges": "+1/0", "above_valence_band_eV": 0.12, "below_conduction_band_eV": 1.3}, {"charges": "0/-1", "above_valence_band_eV": 0.59, "below_conduction_band_eV": 0.83}]}}, "DD-RSH-CAM": {"method": {"name": "DD-RSH-CAM supercell at one k-point, with the atoms relaxed from where r²SCAN+rVV10 left them after a search in PBEsol, and corrected for its size, with r²SCAN+rVV10's changes of energy in a larger supercell of 128 atoms at four k-points", "program": "Our DFT code, after the semilocal runs in VASP 6.6.1, with our own scripts for the search, the relaxations and the size correction", "known_error": "As it's run here, 20 levels of single acceptors were 0.53 eV from measured ones on average, or 122% of their mean depth, and mostly too deep. We count that as a miss. It gave no value for 4 more, which may be the harder ones. The tests of the method as it's run here weren't blind: the calculation, and our rules for which values count, were refined after results on those cases had been seen, though nothing was fitted to them. Localised holes have come out over 1 eV too deep, which for Li in MgO is over 150% of the measured depth."}, "values": {"host_band_gap_eV": 1.45, "stable_charges": [2, 1, 0, -1], "transition_levels": [{"charges": "+2/+1", "above_valence_band_eV": 0.01, "below_conduction_band_eV": 1.44}, {"charges": "+1/0", "below_conduction_band_eV": 1.24}, {"charges": "0/-1", "above_valence_band_eV": 0.68, "below_conduction_band_eV": 0.77}], "capture_of_a_carrier": {"charge_before": 0, "captures": "electron", "zero_phonon_line_eV": 0.77, "relaxation_energy_eV": 0.23, "mean_phonon_energy_meV": 25, "huang_rhys_factor": 9.3, "classical_barrier_to_nonradiative_capture_eV": 0.32, "emission_width_at_300_K_eV": 0.27}}}}, "formation_energy_from_the_elements_in_mid_gap": {"about": "The guest comes from its element at 0 K, and any atom that it replaces returns to its own, so no compound limits their chemical potentials. The Fermi level is in the middle of HSE06's gap, and each method has its own lowest charge there. The elements have r²SCAN's structures and magnetic orders in each method, but for weak moments and moves worth under 0.05 eV, and any change that r²SCAN found in a larger supercell is added in each. Unless it's noted otherwise, the r²SCAN and rev-vdW-DF2 values are VASP's, shifted by our DFT code's difference from it on single points in r²SCAN. The HSE06 value comes from the same code and supercells as its levels, with no dispersion forces. The rev-vdW-DF2 value comes from single points in VASP on r²SCAN's structures and spins, at each charge within 0.5 eV of the lowest in r²SCAN. HSE06's and rev-vdW-DF2's formation energies haven't been checked against measurements.", "r²SCAN+rVV10": {"program": "VASP, shifted towards our DFT code", "charge": -1, "energy_eV": 2.07}, "HSE06": {"program": "our DFT code", "charge": -1, "energy_eV": 2.15, "by_charge_with_fermi_level_at_valence_band_top_eV": {"+1": 2.16, "0": 2.28, "−1": 2.86}}, "rev-vdW-DF2": {"program": "VASP, shifted towards our DFT code", "charge": -1, "energy_eV": 1.91}, "agreement": {"on_the_sign": "they agree", "spread_eV": 0.24, "spread_as_percent_of_the_mean_size": 12}}, "explaining_quantities": {"about": "These are for the first supercell, and the charges that came out stable, except those whose energy is only an estimate. Each functional relaxes from the last one's structure, and stops once it's predicted to gain under 8 meV more (16 in r²SCAN, after its first step), so distances may be a few hundredths of an Å off its own minimum, or still the last one's. One k-point can split bonds that should be equal, by as much as 6% for a soft centre in a narrow gap, and so a splitting of that size doesn't show a real distortion. A guest's move off its site may be false too. Orbitals are Kohn–Sham ones at the supercell's one k-point, which misses the band edges, and count from that functional's own valence-band top with no correction for the cell's charge, so they aren't transition levels. The nearest atoms needn't all be bonded.", "host_band_edges_on_r²SCAN+rVV10's_structure_with_the_mean_potentials_aligned": {"r²SCAN+rVV10": {"valence_band_top_eV": 0.0, "conduction_band_bottom_eV": 1.06}, "HSE06": {"valence_band_top_eV": -0.24, "conduction_band_bottom_eV": 1.18}}, "host_static_permittivity_in_r²SCAN_principal_values": [12.5, 12.5, 12.5], "r²SCAN+rVV10": {"moments_and_shares": "within VASP's atomic spheres", "nearest_atoms_of_the_replaced_atom_Å": {"In": [2.55, 2.55, 2.55, 2.55]}, "by_charge": {"+1": {"is_settled": false, "nearest_atoms_Å": {"In": [2.7, 2.7, 2.82, 2.82]}, "guest_off_its_site_Å": 0.03, "largest_move_of_a_host_atom_Å": 0.29, "the_cell's_moment_μB": 0, "highest_filled_orbital": {"eV": 0.0, "percent_on_the_guest": 28}, "lowest_empty_orbital": {"eV": 0.33, "percent_on_the_guest": 26}}, "0": {"nearest_atoms_Å": {"In": [2.66, 2.67, 2.75, 2.75]}, "guest_off_its_site_Å": 0.03, "largest_move_of_a_host_atom_Å": 0.2, "percent_of_the_trapped_carrier_on_the_guest": 30}, "-1": {"nearest_atoms_Å": {"In": [2.67, 2.67, 2.67, 2.67]}, "guest_off_its_site_Å": 0.03, "largest_move_of_a_host_atom_Å": 0.14, "the_cell's_moment_μB": 0, "highest_filled_orbital": {"eV": 0.44, "percent_on_the_guest": 25}, "lowest_empty_orbital": {"eV": 2.15, "percent_on_the_guest": 0}}}}, "HSE06": {"moments_and_shares": "Hirshfeld's and Voronoi's, in our DFT code", "nearest_atoms_of_the_replaced_atom_Å": {"In": [2.55, 2.55, 2.55, 2.55]}, "by_charge": {"+1": {"nearest_atoms_Å": {"In": [2.68, 2.68, 2.87, 2.88]}, "guest_off_its_site_Å": 0.08, "largest_move_of_a_host_atom_Å": 0.32, "the_cell's_moment_μB": 0, "highest_filled_orbital": {"eV": -0.03, "percent_on_the_guest": 25}, "lowest_empty_orbital": {"eV": 0.66, "percent_on_the_guest": 28}}, "0": {"nearest_atoms_Å": {"In": [2.68, 2.69, 2.77, 2.77]}, "guest_off_its_site_Å": 0.03, "largest_move_of_a_host_atom_Å": 0.22, "the_cell's_moment_μB": 1, "moment_on_the_guest_μB": 0.31, "highest_filled_orbital": {"eV": 0.16, "percent_on_the_guest": 19}, "lowest_empty_orbital": {"eV": 0.96, "percent_on_the_guest": 28}}, "-1": {"nearest_atoms_Å": {"In": [2.65, 2.65, 2.65, 2.65]}, "guest_off_its_site_Å": 0.04, "largest_move_of_a_host_atom_Å": 0.12, "the_cell's_moment_μB": 0, "highest_filled_orbital": {"eV": 0.36, "percent_on_the_guest": 21}, "lowest_empty_orbital": {"eV": 2.6, "percent_on_the_guest": 0}}}}, "DD-RSH-CAM": {"moments_and_shares": "Hirshfeld's and Voronoi's, in our DFT code", "nearest_atoms_of_the_replaced_atom_Å": {"In": [2.55, 2.55, 2.55, 2.55]}, "by_charge": {"+2": {"nearest_atoms_Å": {"In": [2.74, 2.77, 2.96, 2.96]}, "guest_off_its_site_Å": 0.09, "largest_move_of_a_host_atom_Å": 0.36, "the_cell's_moment_μB": 1, "moment_on_the_guest_μB": 0.39, "highest_filled_orbital": {"eV": -0.18, "percent_on_the_guest": 26}, "lowest_empty_orbital": {"eV": 0.62, "percent_on_the_guest": 26}}, "+1": {"nearest_atoms_Å": {"In": [2.69, 2.69, 2.87, 2.87]}, "guest_off_its_site_Å": 0.07, "largest_move_of_a_host_atom_Å": 0.32, "the_cell's_moment_μB": 0, "highest_filled_orbital": {"eV": 0.0, "percent_on_the_guest": 26}, "lowest_empty_orbital": {"eV": 0.79, "percent_on_the_guest": 28}}, "0": {"no_atom_moved_in_this_functional": true, "nearest_atoms_Å": {"In": [2.69, 2.69, 2.76, 2.76]}, "guest_off_its_site_Å": 0.0, "largest_move_of_a_host_atom_Å": 0.22, "the_cell's_moment_μB": 1, "moment_on_the_guest_μB": 0.3, "highest_filled_orbital": {"eV": 0.16, "percent_on_the_guest": 19}, "lowest_empty_orbital": {"eV": 1.04, "percent_on_the_guest": 27}}, "-1": {"nearest_atoms_Å": {"In": [2.65, 2.65, 2.66, 2.66]}, "guest_off_its_site_Å": 0.04, "largest_move_of_a_host_atom_Å": 0.13, "the_cell's_moment_μB": 0, "highest_filled_orbital": {"eV": 0.4, "percent_on_the_guest": 22}, "lowest_empty_orbital": {"eV": 2.69, "percent_on_the_guest": 0}}}}}, "structure": {"host": {"relaxed_in": "r²SCAN+rVV10", "relaxed_by": "our DFT code", "cell": {"a": 5.886}, "sites": [["In", "4a", 0, 0, 0], ["P", "4c", 0.25, 0.25, 0.25]], "starting_structure": "a measured one from the Crystallography Open Database"}, "defect_in_r²SCAN+rVV10": {"supercell_vectors_Å": [[-8.829, 0.0, 8.829], [0.0, 8.829, 8.829], [-8.829, 8.829, 0.0]], "the_16_nearest_atoms_from_the_guest_by_charge_Å": {"+1, not settled": [["In", 1.56, -1.53, 1.58], ["In", -1.57, -1.53, -1.58], ["In", 1.55, 1.77, -1.56], ["In", -1.55, 1.77, 1.56], ["P", 2.9, 0.03, -2.9], ["P", -2.9, 0.03, 2.91], ["P", 2.96, -2.96, 0.0], ["P", -2.97, -2.96, 0.0], ["P", 0.0, -2.96, 2.97], ["P", 0.0, -2.96, -2.97], ["P", 2.98, 0.02, 2.98], ["P", -2.98, 0.01, -2.98], ["P", -2.99, 3.02, -0.05], ["P", 2.99, 3.02, 0.05], ["P", 0.05, 3.03, 3.0], ["P", -0.05, 3.03, -2.99]], "0": [["In", -1.54, -1.52, -1.55], ["In", 1.55, -1.52, 1.56], ["In", -1.52, 1.68, 1.55], ["In", 1.54, 1.68, -1.53], ["P", -2.92, 0.03, 2.94], ["P", 2.94, 0.03, -2.92], ["P", -2.95, -2.95, 0.0], ["P", 0.01, -2.95, -2.96], ["P", -2.95, 0.01, -2.96], ["P", 2.98, -2.95, 0.01], ["P", 0.01, -2.95, 2.98], ["P", 2.98, 0.01, 2.97], ["P", -2.96, 3.01, -0.02], ["P", -0.02, 3.01, -2.97], ["P", 2.99, 3.01, 0.05], ["P", 0.05, 3.01, 2.99]], "-1": [["In", 1.53, -1.56, 1.53], ["In", 1.56, 1.52, -1.55], ["In", -1.55, 1.52, 1.56], ["In", -1.53, -1.57, -1.53], ["P", 0.01, 2.94, -2.97], ["P", -2.97, 2.94, 0.01], ["P", -2.96, -0.04, -2.96], ["P", 2.98, 2.95, 0.0], ["P", -0.01, 2.94, 2.98], ["P", 2.96, -0.04, 2.97], ["P", 2.98, -0.03, -2.98], ["P", -2.98, -0.03, 2.98], ["P", 0.0, -3.0, -2.96], ["P", 2.97, -3.0, 0.0], ["P", 0.0, -3.0, 2.97], ["P", -2.97, -3.0, 0.01]]}}}, "notes": {"on all the methods": ["Charges from +3 to −1 were calculated, in a supercell of 54 atoms whose images lie 12.5 Å apart. There, at one mean-value k-point, away from Γ, VASP relaxed 43 defect structures with PBEsol, and then, with r²SCAN+rVV10, the best at each charge that the defect held. A relaxation stops, often at its first step in the second functional, once it is predicted to gain under 4 meV more in the first or 8 meV in the second (16 after its first step), and that gain is counted. One that runs out of steps may have up to 50 meV left. The size correction (after Kumagai and Oba) uses a static permittivity of 12.5. Of the structures in PBEsol, 28 began from random distortions, at charges of +3, +2, +1, 0 and −1. Where PBEsol left other forms near the best there, the lowest few were relaxed in r²SCAN+rVV10 too. That stage found no clearly lower state that is counted.", "Only the nearest neighbours are listed, so longer bonds may be left out.", "Every value leaves out spin–orbit coupling, which in r²SCAN+rVV10 narrows the host's gap by 0.03 eV (3%).", "The host was relaxed with its symmetry kept. On a coarser k-mesh that both codes took, VASP's gap with the supercell's PAW files differs from our DFT code's in HSE06 by −0.004 eV (−0.2%), and in DD-RSH-CAM by −0.016 eV (−1.1%).", "DD-RSH-CAM's share of exact exchange comes from the electronic permittivity in r²SCAN, and wasn't made self-consistent. Fitted to the screening in the random-phase approximation on r²SCAN's bands, its inverse range is 1.20 Å⁻¹.", "The search can still miss a lower structure. In 91 settled defects of a random sample, twelve further random starting structures at each charge that they held lowered the least energy at some Fermi level by over 0.1 eV in 11, in r²SCAN's first supercell. The median of those falls was 0.4 eV (17% of the gap), and the largest 1.9 eV. Counting unstable charges too, 27 of 424 states fell by over 0.1 eV. This record's values include no such further random structures.", "To scale any error here, 0.1 eV is 7.1% of this crystal's gap in HSE06. The tests and other runs of ours that the methods' notes cite mostly used earlier builds of the programs."], "on r²SCAN+rVV10": ["Aligned by the mean electrostatic potential, HSE06's valence-band top lies 0.24 eV below r²SCAN+rVV10's, and its conduction-band bottom 0.12 eV above r²SCAN+rVV10's, whose gap is 1.06 eV with the supercell's settings. Unless it is said below, a deep level stays put while those edges move, so its depth changes by that edge's shift.", "With r²SCAN+rVV10, VASP also relaxed the states that are stable or nearly so in a larger supercell, of 128 atoms whose images lie 16.6 Å apart, and corrected them likewise. That changed their energies by +0.14 eV at +2, +0.18 eV at +1, +0.10 eV at 0, +0.04 eV at 0 with the hole trapped and −0.12 eV at −1. In that cell they and the perfect crystal were last relaxed with four k-points in place of one, which by itself changed their energies by up to 0.08 eV, except that a state with a trapped or a widely spread carrier kept one, and takes that change from a state without it. The results include those changes, while the structures and the relaxation that follows a capture are the first cell's. Any other charge takes the change of the nearest one that was repeated without a trapped carrier. Counting from the valence-band top, the first cell alone gave (+1/0) at 0.35 eV; (0/−1) at 0.84 eV. A still larger cell might move (0/−1) by up to as much again, either way.", "The level (+1/0) isn't settled, since if the localised hole comes out too deep, it comes out too near the valence band. The crossing (+1/−1) doesn't depend on that, and lies 0.44 eV above the valence-band top. At the level (0/−1) the hole is localised on a single Sn (one with 4 In neighbours). Its energy is taken from the orbital that it empties, in the distorted cell with that orbital filled, since r²SCAN would spread it out, and moves with the valence-band top from r²SCAN to HSE06.", "At a charge of −1, it has 4 In at 2.67 Å, where P had 4 In at 2.55 Å. At a charge of +1, it has 4 In at 2.70 to 2.82 Å, where P had 4 In at 2.55 Å. At a charge of 0 the defect has the localised hole. 30% of its orbital is on one Sn, with 22% in all on two In and 18% in all on two P nearby. The Sn's 4 bonds to In, of 2.67 Å, change by between −0.01 and +0.07 Å.", "The following capture's numbers are only for information, and aren't settled, since the carrier is loosely trapped, and in an earlier test in GaN such a one's emission came out 0.8 eV too low, or 23% of its gap. At a charge of 0 the defect can capture an electron from the conduction-band bottom, which frees 0.74 eV. The atoms then move, by 2.4 amu^½ Å in mass-weighted distance, and give 0.21 eV to phonons, so the emission peaks at 0.54 eV. Of that relaxation, 0.05 eV is the correction for the cell's size, mostly for the ions' polarisation beyond it. The motion and its forces are only those within the cell. By the forces that set off that motion, the phonons' mean energy is 25 meV, and so the Huang–Rhys factor is 8.3. That makes the band 0.17 eV wide at half its height in the cold, and 0.25 eV at 300 K. The two states' parabolas cross 0.34 eV up, which is the classical barrier to capture without light. Any error in HSE06's gap passes into these energies.", "The spin isn't settled, since in the first supercell, with two unpaired electrons the charge of +1 lies only about 0.06 eV higher than with none.", "These numbers aren't settled, and are only for information. With the Fermi level at the valence-band top, the formation energy came out at 1.59 eV at a charge of +3 and 1.40 eV at +2. Counted from the valence-band top, the runs put the level (+1/0) at 0.22 eV.", "In GaN, two holes that spread as far over their neighbours as this one still came out about 0.2 eV too deep, or 6% of its gap, in the larger supercell. The charge 0 is stable by only 0.23 eV, which is within this method's error, so it may not be stable at all.", "The chemical potentials rest on energies at 0 K in r²SCAN+rVV10, by our DFT code, of the elements, the host and any competing phases, each relaxed within its symmetry and searched for lower magnetic states in small cells. Those phases were picked from lists of known and predicted crystals by earlier calculations and learned potentials' estimates, so one may have been missed. Unmeasured cells that seem to be only the host with a little of the guest weren't counted."], "on HSE06": ["Our DFT code then relaxed the perfect cell and seven of the defect's structures in HSE06, on the same lattice but without dispersion forces. The perfect cell's atoms hardly moved. The valence-band top is the perfect cell's highest level, moved by HSE06's step from its k-point to the true top, and the gap of 1.4 eV is HSE06's by our DFT code.", "At each structure's end our DFT code searched for a lower electronic state, with the net spin free. The atoms were held in that search, so it can miss a state that is lower only once they have moved. For the states that count it found none more than 0.03 eV lower.", "With r²SCAN+rVV10, VASP also relaxed the states that are stable or nearly so in a larger supercell, of 128 atoms whose images lie 16.6 Å apart, and corrected them likewise. That changed their energies by +0.14 eV at +2, +0.18 eV at +1, +0.04 eV at 0 and −0.12 eV at −1. In that cell they and the perfect crystal were last relaxed with four k-points in place of one, which by itself changed their energies by up to 0.08 eV, except that a state with a trapped or a widely spread carrier kept one, and takes that change from a state without it. HSE06 wasn't run in that cell, and its energies at those charges are given the same changes. A still larger cell might move a level by up to as much again, either way. Any other charge takes the change of the nearest one that was repeated without a trapped carrier. Where its own hole is spread and not trapped, that state takes the change of the one without it.", "As the Fermi level rises through the gap, the defect's charge goes from +1 to 0, then −1. (+1/0) lies 0.12 eV above the valence-band top and 1.30 eV below the conduction-band bottom. (0/−1) lies 0.59 eV above the valence-band top and 0.83 eV below the conduction-band bottom.", "Counting from the valence-band top, the study from r²SCAN+rVV10's energies, in the same gap, has (+1/0) unsettled at 0.22 eV; (0/−1) at 0.67 eV. That study's energy at a charge of 0 isn't plain r²SCAN's, whose self-interaction tends to spread a carrier. The trapped hole's energy is taken from its orbital, as calculated in the same structure without that carrier.", "At a charge of −1, it has 4 In at 2.65 Å, where P had 4 In at 2.55 Å. At a charge of 0, with one unpaired electron and 31% of the atoms' spin on one Sn, it has 4 In at 2.68 to 2.77 Å, where P had 4 In at 2.55 Å. At a charge of +1, it has 4 In at 2.68 to 2.88 Å, where P had 4 In at 2.55 Å.", "The defect's own relaxation in HSE06 gained 0.09 eV at +3, 0.04 eV at +2, 0.02 eV at +1, 0.01 eV at 0 and 0.00 eV at −1. With self-interaction taken out, the study in r²SCAN traps a hole 0.67 eV from the valence-band top, at a charge of 0. Methods can differ by half an eV or more on such a carrier, even on one structure.", "At a charge of 0 the defect can capture an electron from the conduction-band bottom, which frees 0.83 eV. The atoms then move, by 2.8 amu^½ Å in mass-weighted distance, and give 0.29 eV to phonons, so the emission peaks at 0.54 eV. Of that relaxation, 0.06 eV is the correction for the cell's size, mostly for the ions' polarisation beyond it. The motion and its forces are only those within the cell. By the forces that set off that motion, the phonons' mean energy is 24 meV, and so the Huang–Rhys factor is 12. That makes the band 0.20 eV wide at half its height in the cold, and 0.30 eV at 300 K. The two states' parabolas cross 0.26 eV up, which is the classical barrier to capture without light. Any error in HSE06's gap passes into these energies. Stiff modes rule the phonons' mean energy, so the Huang–Rhys factor is a lower bound. This hybrid's light, as it's calculated here, wasn't checked against measurement. This capture's relaxation rests on one k-point in the first supercell, and has no usable check on more. "], "on DD-RSH-CAM": ["Our DFT code then relaxed the perfect cell and seven of the defect's structures in DD-RSH-CAM, on the same lattice but without dispersion forces. The perfect cell's atoms hardly moved. The valence-band top is the perfect cell's highest level, moved by DD-RSH-CAM's step from its k-point to the true top, and the gap of 1.5 eV is DD-RSH-CAM's by our DFT code. DD-RSH-CAM's share of exact exchange falls from 100% at short range to 10% at long range, which is the inverse of the crystal's electronic permittivity, and is half way between at 0.4 Å.", "The study in r²SCAN doesn't give +2 as a stable charge. In the hybrid, our test of the orbitals doesn't show the last carriers there to be the band's own. They may still lie largely on the host's atoms, so that charge is less sure.", "At each structure's end our DFT code searched for a lower electronic state, with the net spin free. The atoms were held in that search, so it can miss a state that is lower only once they have moved. For the states that count it found none more than 0.03 eV lower.", "With r²SCAN+rVV10, VASP also relaxed the states that are stable or nearly so in a larger supercell, of 128 atoms whose images lie 16.6 Å apart, and corrected them likewise. That changed their energies by +0.14 eV at +2, +0.18 eV at +1, +0.04 eV at 0 and −0.12 eV at −1. In that cell they and the perfect crystal were last relaxed with four k-points in place of one, which by itself changed their energies by up to 0.08 eV, except that a state with a trapped or a widely spread carrier kept one, and takes that change from a state without it. DD-RSH-CAM wasn't run in that cell, and its energies at those charges are given the same changes. A still larger cell might move a level by up to as much again, either way. Any other charge takes the change of the nearest one that was repeated without a trapped carrier. Where its own hole is spread and not trapped, that state takes the change of the one without it.", "As the Fermi level rises through the gap, the defect's charge goes from +2 to +1, then 0, then −1. (+2/+1) lies 0.01 eV above the valence-band top and 1.44 eV below the conduction-band bottom. (+1/0) lies 0.21 eV above the valence-band top and 1.24 eV below the conduction-band bottom. (0/−1) lies 0.68 eV above the valence-band top and 0.77 eV below the conduction-band bottom.", "Counting from the valence-band top, the study from r²SCAN+rVV10's energies, in HSE06's gap of 1.4 eV, has (+1/0) unsettled at 0.22 eV; (0/−1) at 0.67 eV. That puts (0/−1) 0.74 eV below HSE06's conduction-band bottom. That study's energy at a charge of 0 isn't plain r²SCAN's, whose self-interaction tends to spread a carrier. The trapped hole's energy is taken from its orbital, as calculated in the same structure without that carrier.", "At a charge of −1, it has 4 In at 2.66 Å, where P had 4 In at 2.55 Å. At a charge of 0, with one unpaired electron, it has 4 In at 2.69 to 2.76 Å, where P had 4 In at 2.55 Å. At a charge of +1, it has 4 In at 2.69 to 2.87 Å, where P had 4 In at 2.55 Å. At a charge of +2, with one unpaired electron and 36% of the atoms' spin on one Sn, it has 4 In at 2.74 to 2.96 Å, where P had 4 In at 2.55 Å.", "The defect's own relaxation in DD-RSH-CAM gained 0.07 eV at +3, 0.03 eV at +2, 0.02 eV at +1, 0.00 eV at 0 and 0.00 eV at −1. With self-interaction taken out, the study in r²SCAN traps a hole 0.67 eV from the valence-band top, at a charge of 0. Methods can differ by half an eV or more on such a carrier, even on one structure.", "At a charge of 0 the defect can capture an electron from the conduction-band bottom, which frees 0.77 eV. The atoms then move, by 2.3 amu^½ Å in mass-weighted distance, and give 0.23 eV to phonons, so the emission peaks at 0.54 eV. Of that relaxation, 0.06 eV is the correction for the cell's size, mostly for the ions' polarisation beyond it. The motion and its forces are only those within the cell. By the forces that set off that motion, the phonons' mean energy is 25 meV, and so the Huang–Rhys factor is 9.3. That makes the band 0.18 eV wide at half its height in the cold, and 0.27 eV at 300 K. The two states' parabolas cross 0.32 eV up, which is the classical barrier to capture without light. Any error in DD-RSH-CAM's gap passes into these energies. Stiff modes rule the phonons' mean energy, so the Huang–Rhys factor is a lower bound. This hybrid's light, as it's calculated here, wasn't checked against measurement. This capture's relaxation rests on one k-point in the first supercell, and has no usable check on more. ", "That near the valence-band top, and at so high a charge, (+2/+1) may not lie in the gap at all, given the error of the correction for the cell's size.", "The charge +1 is stable by only 0.10 eV, which is within this method's error, so it may not be stable at all."]}, "run_times": ["HSE06 single point, with a search for lower states, in our DFT code (54 atoms): 141 s on 8 vCPUs (AMD EPYC).", "HSE06 relaxation, with a search for lower states, in our DFT code (54 atoms): 51 s on 8 vCPUs (AMD EPYC).", "HSE06 band edges of the host in our DFT code (2 atoms): 5 s on 16 vCPUs (AMD EPYC).", "HSE06 relaxation, with a search for lower states, in our DFT code, 7 runs (54 atoms): 12 to 24 s each on one H200.", "DD-RSH-CAM single point, with a search for lower states, in our DFT code (54 atoms): 185 s on 8 vCPUs (AMD EPYC).", "DD-RSH-CAM relaxation, with a search for lower states, in our DFT code (54 atoms): 76 s on 8 vCPUs (AMD EPYC).", "DD-RSH-CAM band edges of the host in our DFT code (2 atoms): 6 s on 16 vCPUs (AMD EPYC).", "DD-RSH-CAM relaxation, with a search for lower states, in our DFT code, 7 runs (54 atoms): 16 to 38 s each on one H200.", "HSE06 single point, with a search for lower states, in our DFT code (54 atoms): 8 s on one H200.", "DD-RSH-CAM single point, with a search for lower states, in our DFT code (54 atoms): 9 s on one H200.", "HSE06 single point of a reference in our DFT code, 2 runs (2 to 4 atoms): 9 to 12 s each on 8 vCPUs (AMD EPYC).", "r²SCAN+rVV10 single point, with a search for lower states, in our DFT code, 4 runs (54 atoms): 41 to 123 s each on 8 vCPUs (AMD EPYC).", "r²SCAN+rVV10 single point of a reference in our DFT code, 2 runs (2 to 4 atoms): 5 to 7 s each on 8 vCPUs (AMD EPYC, Intel Xeon)."]}